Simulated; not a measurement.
{"material": "amorphous Hf₆₄La₂₅Zr₁₁ oxynitride with 34% N", "family": "amorphous high-κ oxides", "design": {"base": "Hf", "second": "La", "second_percent": 25, "third": "Zr", "third_percent": 11, "fourth": null, "fourth_percent": 0, "nitrogen": 34}, "nominal_atomic_percent": {"Hf": 24.59, "La": 9.61, "N": 20.94, "O": 40.64, "Zr": 4.23}, "method": "One cell of this glass, which learned potentials quenched from the melt and DFT then relaxed. One cell's values scatter about the glass's. Springs kept the hot anions from pairing. So fast a quench leaves more disorder than a real glass has, and the composition may really crystallise or unmix. VASP then calculated the cells in r²SCAN+rVV10 at one k-point, without spin. A cell counts as relaxed if no force is over 0.15 eV/Å. A learned potential proposes how the ions follow a strain or a field, and directions in which it slides are pinned. That can leave one cell's modulus a fifth too high. The moduli are Voigt's averages, an upper bound. Neighbours are counted within 1.32 times the cation's usual distance to its three nearest anions, and their means are over the cations. The mean bond length averages each kind of bond's median. The formation energy is from the elements' crystals and molecules, whose runs had their own cutoff and k-meshes, with no correction. The electrons' responses are plain r²SCAN's. The spectrum is of independent electrons on a finer mesh, with the empty bands raised by HSE06's shift. Tauc's line is fitted where α is 30,000 to 200,000 per cm, and no gap is given where it ends well below the cells' lowest transitions. The index is at 633 nm, from ε∞ in a finite field, with that spectrum's dispersion.", "check_against_measurements": {"summary": "Against measurements on dense films and bulk glasses of oxides and oxynitrides, this method's mean error, and its root-mean-square error in a change, were: density 1% low and 5% (45 cases); Young's modulus 18% low and 21% (29 cases); index 1% high and 3% (34 cases); dielectric constant κ 3% low and 37% (76 cases); Tauc gap 13% low and 23% (31 cases, and 1 with no value). Over amorphous materials of all sorts, they were 1% high and 2% for 50 bond lengths, and 1% high and 13% for 53 coordination numbers. No formation energy or thermal conductivity was compared.", "properties": {"density": {"bar": "met", "least_change_taken_as_resolved": "12%"}, "Young's modulus": {"bar": "missed, with an error in a change of 21% (23% among films), against a bar of 11% and 64% for predicting no change", "least_change_taken_as_resolved": "26%"}, "refractive index": {"bar": "missed, with an error in a change of 4.1% among films, against a bar of 3.5% and 19% for predicting no change", "least_change_taken_as_resolved": "7%"}, "dielectric constant κ": {"bar": "missed, with an error in a change of 37% (45% among films), against a bar of 15% and 90% for predicting no change", "least_change_taken_as_resolved": "57%"}, "Tauc gap": {"bar": "missed, with an error in a change of 23%, against a bar of 9% and 39% for predicting no change", "least_change_taken_as_resolved": "26%"}, "mean bond length": {"bar": "missed, with an error in a change of 2.7% among films, against a bar of 2% and 22% for predicting no change", "least_change_taken_as_resolved": "4%"}, "mean coordination number": {"bar": "missed, with an error in a change of 13% (15% among films), against a bar of 10% and 69% for predicting no change", "least_change_taken_as_resolved": "17%"}}}, "atoms_in_the_cell": {"Hf": 26, "La": 10, "N": 22, "O": 42, "Zr": 4}, "density_g_per_cm3": 8.666, "youngs_modulus_gpa": 148.394, "mean_coordination": 6.25, "mean_bond_length_angstrom": 2.239, "formation_energy_ev_per_atom": -3.037, "static_dielectric_constant": 27.844, "refractive_index": 2.371, "tauc_gap_ev": 3.495, "bulk_modulus_gpa": 139.269, "shear_modulus_gpa": 56.107, "electronic_dielectric_constant": 5.325, "hse06_gap_between_levels_at_gamma_ev": 3.57, "failures": [], "structure_from_the_learned_potential": {"cubic_cell_side_angstrom": 11.213, "positions_angstrom": {"Hf": [[7.998, 5.945, 9.038], [0.346, 1.625, 0.266], [9.205, 2.187, 2.678], [10.748, 0.049, 8.02], [6.883, 7.941, 3.551], [1.812, 7.184, 9.096], [8.093, 9.791, 9.289], [4.573, 5.718, 9.699], [4.567, 5.125, 4.226], [0.826, 4.882, 4.377], [5.817, 0.256, 7.581], [2.803, 9.677, 7.677], [3.059, 4.502, 6.923], [6.228, 4.118, 7.387], [8.645, 10.704, 4.656], [1.075, 10.301, 2.74], [9.453, 10.347, 1.668], [2.112, 7.742, 5.23], [8.533, 1.868, 6.598], [4.037, 10.617, 4.575], [5.273, 8.824, 9.943], [10.687, 7.626, 3.24], [10.957, 9.267, 10.356], [2.832, 1.574, 7.777], [8.141, 7.598, 0.507], [2.99, 11.072, 10.622]], "La": [[3.191, 7.378, 1.356], [10.837, 4.282, 7.64], [0.619, 1.364, 5.234], [10.82, 5.263, 0.519], [6.33, 4.614, 1.331], [8.618, 2.247, 10.004], [6.028, 10.957, 1.535], [3.113, 2.169, 2.363], [9.873, 8.097, 6.591], [5.675, 7.655, 6.703]], "N": [[10.256, 9.697, 3.516], [3.82, 7.946, 8.766], [2.323, 0.208, 3.897], [1.491, 0.067, 7.306], [1.752, 2.982, 6.639], [9.005, 9.403, 11.085], [1.718, 8.428, 3.301], [2.553, 5.897, 10.565], [8.118, 0.552, 2.492], [3.657, 9.002, 5.899], [4.685, 3.711, 5.867], [7.32, 3.322, 5.675], [7.282, 7.777, 9.613], [9.848, 10.826, 6.179], [10.51, 0.49, 10.158], [2.704, 5.749, 5.106], [9.989, 9.372, 8.52], [4.388, 0.793, 6.18], [6.349, 4.642, 9.522], [6.211, 6.225, 4.569], [4.082, 11.118, 8.795], [3.689, 3.458, 8.734]], "O": [[9.77, 6.309, 8.142], [4.171, 5.732, 2.364], [10.416, 1.964, 7.36], [10.201, 4.532, 5.214], [1.625, 5.541, 7.996], [6.498, 10.475, 10.457], [0.196, 7.318, 10.3], [5.191, 3.423, 3.238], [0.186, 6.979, 5.107], [10.823, 0.848, 2.149], [9.921, 2.869, 0.835], [4.322, 4.011, 0.036], [6.134, 2.138, 8.296], [7.061, 0.607, 5.742], [7.772, 9.128, 2.087], [8.607, 5.646, 10.982], [5.031, 0.813, 3.406], [0.511, 5.794, 2.674], [4.744, 5.707, 7.615], [7.372, 5.839, 7.005], [1.758, 9.548, 9.69], [6.331, 9.543, 7.959], [1.355, 3.131, 3.701], [4.343, 1.177, 0.287], [7.62, 9.016, 5.172], [8.209, 4.002, 2.969], [0.188, 9.567, 1.078], [5.265, 9.227, 3.387], [1.875, 0.363, 1.083], [6.794, 2.444, 0.198], [9.857, 7.222, 1.472], [2.008, 1.575, 9.852], [0.154, 3.706, 9.896], [8.916, 6.941, 4.117], [8.118, 0.504, 8.288], [5.126, 7.089, 11.08], [1.347, 8.225, 7.19], [8.47, 3.533, 8.055], [1.621, 3.216, 0.839], [4.083, 9.546, 0.297], [9.448, 1.732, 4.642], [6.944, 6.75, 1.877]], "Zr": [[5.67, 2.182, 4.907], [5.18, 2.543, 10.151], [2.209, 3.867, 10.21], [8.154, 5.028, 4.727]]}}, "structure_relaxed_by_dft": {"cubic_cell_side_angstrom": 11.222, "positions_angstrom": {"Hf": [[8.029, 5.927, 9.038], [0.343, 1.627, 0.278], [9.223, 2.189, 2.692], [10.778, 0.047, 8.034], [6.881, 7.965, 3.544], [1.812, 7.191, 9.104], [8.102, 9.789, 9.284], [4.59, 5.746, 9.735], [4.572, 5.137, 4.208], [0.829, 4.894, 4.386], [5.856, 0.257, 7.588], [2.803, 9.672, 7.68], [3.074, 4.507, 6.923], [6.232, 4.124, 7.399], [8.66, 10.723, 4.676], [1.05, 10.325, 2.741], [9.435, 10.352, 1.65], [2.115, 7.746, 5.228], [8.531, 1.88, 6.609], [4.02, 10.63, 4.583], [5.273, 8.857, 9.946], [10.69, 7.619, 3.244], [10.969, 9.237, 10.368], [2.857, 1.573, 7.75], [8.135, 7.585, 0.502], [2.99, 11.107, 10.629]], "La": [[3.204, 7.423, 1.357], [10.856, 4.277, 7.651], [0.604, 1.387, 5.239], [10.841, 5.261, 0.526], [6.35, 4.61, 1.343], [8.64, 2.269, 10.015], [6.015, 10.984, 1.531], [3.101, 2.164, 2.357], [9.875, 8.11, 6.581], [5.69, 7.649, 6.719]], "N": [[10.245, 9.693, 3.505], [3.828, 7.952, 8.775], [2.305, 0.228, 3.901], [1.508, 0.071, 7.294], [1.758, 2.988, 6.646], [9.002, 9.383, 11.076], [1.684, 8.436, 3.296], [2.576, 5.907, 10.567], [8.119, 0.564, 2.493], [3.672, 8.995, 5.904], [4.704, 3.722, 5.867], [7.323, 3.319, 5.693], [7.287, 7.766, 9.586], [9.886, 10.805, 6.186], [10.482, 0.517, 10.182], [2.72, 5.758, 5.107], [10.007, 9.384, 8.532], [4.401, 0.803, 6.175], [6.359, 4.63, 9.545], [6.211, 6.243, 4.581], [4.093, 11.105, 8.8], [3.692, 3.429, 8.736]], "O": [[9.796, 6.31, 8.13], [4.211, 5.781, 2.354], [10.408, 1.956, 7.38], [10.225, 4.508, 5.229], [1.65, 5.524, 8.022], [6.506, 10.49, 10.466], [0.215, 7.3, 10.337], [5.166, 3.428, 3.224], [0.197, 6.964, 5.11], [10.826, 0.862, 2.176], [9.925, 2.878, 0.839], [4.335, 4.014, 0.034], [6.135, 2.144, 8.3], [7.063, 0.611, 5.75], [7.747, 9.142, 2.051], [8.622, 5.641, 10.987], [5.01, 0.805, 3.411], [0.495, 5.788, 2.674], [4.739, 5.694, 7.655], [7.376, 5.849, 7.007], [1.74, 9.555, 9.681], [6.33, 9.55, 7.975], [1.351, 3.146, 3.696], [4.329, 1.187, 0.293], [7.627, 9.02, 5.186], [8.219, 4.003, 2.994], [0.153, 9.629, 1.064], [5.256, 9.23, 3.384], [1.862, 0.348, 1.091], [6.811, 2.417, 0.207], [9.862, 7.25, 1.469], [1.996, 1.565, 9.853], [0.151, 3.702, 9.904], [8.925, 6.95, 4.135], [8.098, 0.497, 8.284], [5.161, 7.121, 11.103], [1.359, 8.213, 7.184], [8.479, 3.572, 8.066], [1.623, 3.215, 0.83], [4.079, 9.566, 0.29], [9.43, 1.701, 4.665], [6.985, 6.736, 1.903]], "Zr": [[5.672, 2.184, 4.895], [5.207, 2.553, 10.164], [2.215, 3.866, 10.205], [8.16, 5.046, 4.757]]}}, "run_times": ["melt and quench on the learned potential PET-MAD-S 1.6 (with VASP's single points, to correct its pressure), 6 runs (96 to 104 atoms): 5,338 to 5,751 s each on 4 vCPUs (AMD EPYC).", "r²SCAN+rVV10 relaxation in VASP, 6 runs (96 to 104 atoms): 574 to 2,269 s each on 16 vCPUs (AMD EPYC, Intel Xeon).", "r²SCAN response to a field in VASP, 4 runs (96 to 104 atoms): 2,860 to 5,874 s each on 16 vCPUs (AMD EPYC).", "r²SCAN+rVV10 force constants in VASP, 4 runs (96 to 104 atoms): 725 to 1,148 s each on 16 vCPUs (AMD EPYC, Intel Xeon).", "r²SCAN+rVV10 elastic constants in VASP, 6 runs (96 to 104 atoms): 2,199 to 5,949 s each on 16 vCPUs (AMD EPYC, Intel Xeon).", "HSE06 levels in VASP, 4 runs (96 to 104 atoms): 369 to 770 s each on 16 vCPUs (AMD EPYC).", "r²SCAN optical spectrum in VASP, 4 runs (96 to 104 atoms): 1,157 to 1,873 s each on 16 vCPUs (AMD EPYC)."]}